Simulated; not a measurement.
{"material": "amorphous Y₅₆Hf₂₇Al₁₂Ta₅ oxide", "family": "amorphous high-κ oxides", "design": {"base": "Y", "second": "Hf", "second_percent": 27, "third": "Al", "third_percent": 12, "fourth": "Ta", "fourth_percent": 5, "nitrogen": 0}, "nominal_atomic_percent": {"Al": 4.47, "Hf": 10.06, "O": 62.76, "Ta": 1.86, "Y": 20.86}, "method": "The learned potential PET-MAD-S 1.6 cooled 6 melts of about 101 atoms (starting temperature 4200 to 4500 K) at 93 to 280 K/ps, with its pressure corrected to DFT's, to 45% of their starting temperature, and then to 300 K in a few ps. r²SCAN+rVV10 then relaxed each glass's atoms and volume at 0 K. Springs kept the hot anions from pairing. So fast a quench leaves more disorder than a real glass has, and the composition may really crystallise or unmix. VASP then calculated the cells in r²SCAN+rVV10 at one k-point, without spin. A cell counts as relaxed if no force is over 0.15 eV/Å. A learned potential proposes how the ions follow a strain or a field, and directions in which it slides are pinned. That can leave one cell's modulus a fifth too high. The moduli are Voigt's averages, an upper bound. Neighbours are counted within 1.32 times the cation's usual distance to its three nearest anions, and their means are over the cations. The mean bond length averages each kind of bond's median. The formation energy is from the elements' crystals and molecules, whose runs had their own cutoff and k-meshes, with no correction. The electrons' responses are plain r²SCAN's. The spectrum is of independent electrons on a finer mesh, with the empty bands raised by HSE06's shift. Tauc's line is fitted where α is 30,000 to 200,000 per cm, and no gap is given where it ends well below the cells' lowest transitions. The index is at 633 nm, from ε∞ in a finite field, with that spectrum's dispersion.", "check_against_measurements": {"summary": "Against measurements on dense films and bulk glasses of oxides and oxynitrides, this method's mean error, and its root-mean-square error in a change, were: density 1% low and 5% (45 cases); Young's modulus 18% low and 21% (29 cases); index 1% high and 3% (34 cases); dielectric constant κ 3% low and 37% (76 cases); Tauc gap 13% low and 23% (31 cases, and 1 with no value). Over amorphous materials of all sorts, they were 1% high and 2% for 50 bond lengths, and 1% high and 13% for 53 coordination numbers. No formation energy or thermal conductivity was compared.", "properties": {"density": {"bar": "met", "least_change_taken_as_resolved": "12%"}, "Young's modulus": {"bar": "missed, with an error in a change of 21% (23% among films), against a bar of 11% and 64% for predicting no change", "least_change_taken_as_resolved": "26%"}, "refractive index": {"bar": "missed, with an error in a change of 4.1% among films, against a bar of 3.5% and 19% for predicting no change", "least_change_taken_as_resolved": "7%"}, "dielectric constant κ": {"bar": "missed, with an error in a change of 37% (45% among films), against a bar of 15% and 90% for predicting no change", "least_change_taken_as_resolved": "57%"}, "Tauc gap": {"bar": "missed, with an error in a change of 23%, against a bar of 9% and 39% for predicting no change", "least_change_taken_as_resolved": "26%"}, "mean bond length": {"bar": "missed, with an error in a change of 2.7% among films, against a bar of 2% and 22% for predicting no change", "least_change_taken_as_resolved": "4%"}, "mean coordination number": {"bar": "missed, with an error in a change of 13% (15% among films), against a bar of 10% and 69% for predicting no change", "least_change_taken_as_resolved": "17%"}}}, "density_g_per_cm3": {"mean": 6.387, "standard_error": 0.072, "cells": 6}, "youngs_modulus_gpa": {"mean": 127.83, "standard_error": 3.652, "cells": 6}, "refractive_index": {"mean": 1.993, "standard_error": 0.004, "cells": 4}, "static_dielectric_constant": {"mean": 18.058, "standard_error": 0.416, "cells": 4}, "tauc_gap_ev": {"mean": 5.305, "standard_error": 0.099, "cells": 4}, "mean_coordination": {"mean": 6.187, "standard_error": 0.061, "cells": 6}, "mean_bond_length_angstrom": {"mean": 2.193, "standard_error": 0.004, "cells": 6}, "formation_energy_ev_per_atom": {"mean": -3.723, "standard_error": 0.008, "cells": 6}, "reuss_lower_bound_on_youngs_modulus_gpa": 115.941, "neighbours": {"Al": {"O": {"number": 4.481, "median_distance_angstrom": 1.795}}, "Hf": {"O": {"number": 5.951, "median_distance_angstrom": 2.085}}, "O": {"Al": {"number": 0.319, "median_distance_angstrom": 1.795}, "Hf": {"number": 0.958, "median_distance_angstrom": 2.085}, "Ta": {"number": 0.177, "median_distance_angstrom": 1.988}, "Y": {"number": 2.219, "median_distance_angstrom": 2.313}}, "Ta": {"O": {"number": 6.091, "median_distance_angstrom": 1.988}}, "Y": {"O": {"number": 6.675, "median_distance_angstrom": 2.313}}}, "spectrum": {"note": "Near and below the gap it includes the defect states that so fast a quench leaves.", "photon_energy_ev": [4.3, 4.8, 5.3, 5.8, 6.3, 6.8, 7.3, 7.8, 8.3], "epsilon_2": [0.0, 0.0, 0.029, 0.249, 0.876, 1.862, 3.01, 3.979, 4.63]}, "notes_on_the_results": {"remarks": ["1 of the 6 melts showed Bragg peaks at first, and ended amorphous only when cooled again, faster.", "HSE06's highest filled and lowest empty levels at Γ, which may be a defect's, lie 5.10, 5.50, 5.01, 5.13 eV apart in the cells. It puts the six levels on each side of the gap 1.09 eV further apart, on average, than r²SCAN does.", "Tauc's line is fitted to the cells' mean r²SCAN spectrum of independent electrons, raised by that much, where α is 30,000 to 200,000 cm⁻¹. α first reaches 10,000 cm⁻¹ at 5.55 eV and 100,000 cm⁻¹ at 6.25 eV.", "The cells' own indices are 1.986, 1.990, 2.003, 1.994, and those cells' mean density is 6.409 g/cm³."]}, "run_times": ["melt and quench on the learned potential PET-MAD-S 1.6 (with VASP's single points, to correct its pressure), 6 runs (97 to 104 atoms): 6,621 to 14,357 s each on 4 vCPUs (AMD EPYC).", "r²SCAN+rVV10 relaxation in VASP, 6 runs (97 to 104 atoms): 235 to 713 s each on 16 vCPUs (AMD EPYC, Intel Xeon).", "r²SCAN response to a field in VASP, 4 runs (97 to 102 atoms): 1,579 to 2,230 s each on 16 vCPUs (AMD EPYC, Intel Xeon).", "r²SCAN+rVV10 force constants in VASP, 4 runs (97 to 102 atoms): 357 to 1,677 s each on 16 vCPUs (AMD EPYC, Intel Xeon).", "r²SCAN+rVV10 elastic constants in VASP, 6 runs (97 to 104 atoms): 895 to 1,489 s each on 16 vCPUs (AMD EPYC, Intel Xeon).", "HSE06 levels in VASP, 4 runs (97 to 102 atoms): 159 to 689 s each on 16 vCPUs (AMD EPYC, Intel Xeon).", "r²SCAN optical spectrum in VASP, 4 runs (97 to 102 atoms): 713 to 839 s each on 16 vCPUs (Intel Xeon)."]}